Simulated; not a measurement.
{"formula": "BaSrPtAg", "space_group": "F-43m", "property": "Bader charges", "method": {"name": "r²SCAN, with Bader's analysis of the density", "program": "our DFT code", "known_error": "In our tests on over 100 crystals, our DFT code's and VASP's mean charges of an element differed by 0.01 e in the median, and by about 0.3 e at most, in perchlorates, where our DFT code's match a calculation with all the electrons."}, "notes": ["A Bader charge is not an oxidation state: in a salt it's usually smaller, and in an alloy it also counts how the atoms share the space.", "Our own script averages the atoms' charges, and gives any maximum of the density on a bond between two like atoms of a non-metal or metalloid to those atoms.", "Electrons between the atoms, as in an electride, count as an atom's unless the density has a maximum there.", "The values leave out spin–orbit coupling."], "values": {"mean_charges_e": {"Ba": 1.16, "Sr": 1.34, "Pt": -1.62, "Ag": -0.88}, "mean_basin_volumes_Å3": {"Ba": 26.1, "Sr": 20.0, "Pt": 36.8, "Ag": 31.0}}, "structure": {"cell": {"a": 7.692}, "sites": [["Ba", "4a", 0, 0, 0], ["Sr", "4b", 0.5, 0.5, 0.5], ["Pt", "4c", 0.25, 0.25, 0.25], ["Ag", "4d", 0.75, 0.75, 0.75]], "relaxed_in": "r²SCAN", "starting_structure": "a calculated one from the Alexandria database"}, "ground_state": {"method": "r²SCAN", "program": "our DFT code", "energy_above_hull_meV_per_atom": 105, "magnetic_order": "none"}, "run_times": {"this_property": ["Our DFT code, r²SCAN single point with Bader charges (4 atoms, 12×12×12 k-mesh): 14 s on 4 vCPUs (Intel Xeon)."]}}